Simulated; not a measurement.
{"formula": "Ge4TeSe3", "space_group": "R3m", "property": "Pockels effect", "method": {"name": "r²SCAN perturbation theory for χ⁽²⁾, the Raman tensors and the Born charges, and r²SCAN+rVV10 finite displacements for the vibrations at Γ, in a clamped cell at 0 K and at low optical frequency", "program": "The DFT code, with our own scripts for combining those by Veithen, Gonze and Ghosez's formula", "known_error": "The error of these figures isn't known, since our tests against measurement counted no such run."}, "notes": ["A direction in square brackets is a lattice vector's.", "If spin–orbit coupling, which this response leaves out, makes the real gap narrower than r²SCAN's is without it, the electrons' response is probably larger, and if it closes or inverts the gap these values don't hold.", "The remaining notes are on the crystal's structure and ground state.", "The ground state's two gaps alone don't show whether spin–orbit coupling has inverted the bands.", "With spin–orbit coupling a gap in r²SCAN+rVV10 is usually too narrow, unless the bands are inverted, so it needn't be nearer the real one than the gap without."], "caution": "Some of these results are doubtful; see the notes after them.", "values": {"largest_r_pm_per_V": null, "largest_n3r_pm_per_V": null, "largest_n3r_over_the_permittivity_along_the_field_pm_per_V": null}, "structure": {"cell": {"a": 7.955, "c": 10.702}, "sites": [["Ge", "3a", 0, 0, 0], ["Ge", "9b", 0.1599, 0.8401, 0.3338], ["Te", "3a", 0, 0, 0.5296], ["Se", "9b", 0.1672, 0.8328, 0.8763]], "relaxed_in": "r²SCAN+rVV10", "starting_structure": "an ordered model of a disordered alloy, made by putting other elements into a structure from the Materials Project or the Crystallography Open Database and relaxing it with the learned potential PET-OMat"}, "ground_state": {"method": "r²SCAN+rVV10", "program": "dft", "energy_above_hull_meV_per_atom": 65, "magnetic_order": "none"}, "notes_on_the_results": {"notes": ["This run failed a check, so its figures are only in these notes, as calculated, and aren't given as values. In r²SCAN+rVV10 the gap is only 0.22 eV, under our limit of 0.3 eV, below which a response of third order may be far off. In r²SCAN+rVV10 the least direct gap is only 0.23 eV, under our limit of 0.7 eV, below which a response of third order depends strongly on the gap, and may not be converged. In r²SCAN+rVV10 the least direct gap is only 0.23 eV, under our limit of 0.3 eV, below which the response to a field may not be converged.", "The electrons' response keeps r²SCAN's own gap, which is about 0.3 eV on its k-mesh, though a mesh can miss the band edges. The cell is clamped, as above its acoustic resonances, so the part that a piezoelectric strain adds is left out.", "r in pm/V, with its electrons' and its ions' parts in brackets, and x along a and z along c: r₅₁ = −35.3 (−17.8, −17.5), r₁₃ = −19.7 (−15.8, −3.89), r₃₃ = −17.1 (−10.8, −6.29), r₂₂ = +13.6 (+9.39, +4.21), and symmetry gives the rest.", "The largest coefficient for any polarisation of the light and direction of the field is 46.7 pm/V, for light polarised along [1 −1 −1] and a field at θ = 66° from z and φ = 150° from x. The clamped permittivity along that field is 68.3.", "Of that coefficient, taken as positive, the electrons give +26.7 pm/V and the ions +19.9. The ions' largest part comes from the vibration at 116 cm⁻¹ (+11.9 pm/V, with its kinetic energy 66% on Ge and 28% on Te).", "The electrons' refractive index n at low frequency is 5.487 for light polarised across c and 5.173 along it. A field E changes the refractive index n by −n³rE/2.", "The product n³r reaches 7203 pm/V, for light polarised at θ = 54° from z and φ = 30° from x, and a field at θ = 66° from z and φ = 30° from x. There n is 5.374 and r is 46.4 pm/V, of which the electrons give +26.8 pm/V and the ions +19.6. The ions' largest part comes from the vibration at 116 cm⁻¹ (+11.8 pm/V, with its kinetic energy 66% on Ge and 28% on Te).", "The ratio of n³r to the clamped permittivity along the field reaches 126 pm/V, for light polarised at θ = 57° from z and φ = 30° from x, and a field at θ = 30° from z and φ = 30° from x. There n is 5.388, the clamped permittivity is 46.5, and r is 37.5 pm/V, of which the electrons give +24.0 pm/V and the ions +13.6. The ions' largest parts come from the vibrations at 116 cm⁻¹ (+6.39 pm/V, with its kinetic energy 66% on Ge and 28% on Te) and 130 cm⁻¹ (+2.19 pm/V, with 79% on Ge, 11% on Te and 11% on Se).", "The remaining notes are on the crystal's structure and ground state.", "In r²SCAN+rVV10, a gap as narrow as this crystal's is often half the real one, or less."]}, "run_times": {"this_property": ["r²SCAN DFPT Raman tensors and χ⁽²⁾ with their ground state (8 atoms, 4×4×4 k-mesh, 13×13×13 k-mesh for the density and further k-points of its own for the field's response): 25 min on 16 vCPUs (AMD EPYC).", "r²SCAN+rVV10 finite-difference Γ-point phonons with their ground state (8 atoms, 200 k-points): 72 s on 16 vCPUs (AMD EPYC).", "r²SCAN DFPT permittivity and Born charges with their ground state (8 atoms, 200 k-points, 864-point k-mesh for the density and further k-points of its own for the field's response): 63 s on 16 vCPUs (AMD EPYC).", "Together these used 7.4 vCPU-hours."]}}